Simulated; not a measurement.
{"film": "amorphous In–Ga–Zn oxide (In:Ga:Zn = 10:1:1)", "defect": "one added Cl", "series": "Added Cl atoms in amorphous In–Ga–Zn oxide (In:Ga:Zn = 10:1:1), from site to site", "method": "Plane-wave PAW DFT in our DFT code, at the one k-point (¼, ¼, ¼) and at the film's own fixed lattice. r²SCAN found the structures, with the middle of a smooth cutoff at 330 eV in the searches and then at 540 eV. HSE06, DD-PBE0 and HISS are single points at those structures, at 510 eV. DD-PBE0 has 1/ε∞ = 0.25 of exact exchange, by the film's calculated ε∞, and HISS is a double range-separated hybrid. An even number of electrons was relaxed without spin, and then tested for a lower magnetic state in r²SCAN, but not in the hybrids. \"HSE06, relaxed\" is no single point, but has each structure converged again in HSE06. At each charge DFT relaxed starting structures about the site. Where a first round of those gave a form of the wanted sort, with an even number of electrons, a learned potential proposed more. The lowest form of that sort was taken, which needn't be the lowest in the cell. Where hops were searched, it then settled, step by step, into any lower minimum that it reaches with its charge kept, either over less than 0.2 eV or, if that minimum is no hop away, by a way no higher than its lowest hop. The film wasn't annealed about it. Only the ion Cl⁻ was searched, between the film's atoms or in the place of an O that it pushes out. The first starts lay within about 3.5 Å of the chosen O, and were followed wherever they relaxed to. A formation energy has the Fermi level at the same method's conduction edge, counts Cl from ½Cl₂ at rest, and has Kumagai and Oba's correction for a charge's images. The edges are from a 2×2×2 mesh through Γ. Electrons that spread over more than a quarter of the atoms are the band's, and give no value. Atoms' charges and spins, lengths and harmonic wavenumbers are r²SCAN's, the last with all but the defect's own atoms held. A free energy adds the ideal gases, those atoms' modes and an O₂'s spin states, less the chosen O's three modes for each O of the film that those atoms include or replace, and no other change in the film's vibrations or edges. To see whether the glass itself had relaxed, each of r²SCAN's forms was undone and relaxed, which can miss a gain. A form one hop away wasn't, and may include one. It's the end of a hop that was recorded, and others may end lower. In, Ga and Zn count as bonded to O, F or N within 2.65, 2.35 and 2.5 Å, and to Cl within 0.35 more. Two anions are bonded within 2.1 Å, or 2.3 with Cl. A metal's count of O leaves out an added O₂. Its bond to O is broken or made if it passes that length by 0.15 Å on both sides. Coordinates are in Å from the middle of the defect's anions, or from the O that has most of a lone hole, as are a form's distances to the chosen site and to other forms. The film's change leaves out any atom that is added or taken out, with its bonds.", "film's_making": "The film is modelled by 7 cubic, periodic and stoichiometric cells of 177 atoms, with no surface and no hydrogen of their own. A learned potential cooled each from a melt, at 30 K/ps from 1,900 to 700 K, at no pressure. Most compositions were cooled more slowly, but those like this one then tend to crystallise. 1 more of this film's cells was dropped for beginning to crystallise. r²SCAN relaxed the cells to zero pressure, though a cube keeps a shear stress of about 1 GPa, and aged them: it put a vacancy (neutral, and +2) or a proton at each O, or a hydride beside each metal atom, relaxed, undid that and relaxed again, and kept any form that was over 0.04 eV lower with no O–O or metal–metal bond. A wider search can still find lower ones. A sputtered or ALD film isn't made so, and its structure may differ.", "known_errors": "At 30 sites of ten such defects in three compositions, r²SCAN's search was repeated with up to twice the starts and other random shakes. Of their 55 forms, 51 kept their energy within 0.05 eV. The other four differed by 0.3 to 0.5 eV (20 to 35% of r²SCAN's mean gap), two each way, so a search can miss a lower form. In cells four times as large, relaxed again in r²SCAN at the lower cutoff and with no new search, 55 formation energies moved by 0.13 eV, and 39 levels by 0.12 (root mean squares; both about 9% of that gap). Those of charged added O, of two holes and of two trapped electrons moved by up to 0.5. At the same structures, 16 r²SCAN levels differed in VASP by 0.04 eV, and 47 formation energies by 0.08 (root mean squares; 3 and 6% of that gap).", "lab_check": "No energy or level of this defect in an amorphous film was compared with a measurement, so those and their trends with composition are unchecked. In crystals, the enthalpies of making ZnCl₂, GaCl₃ and InCl₃ from their metals' oxides and Cl₂, with O₂ given off, were compared with measured ones, at 298 K and with r²SCAN's harmonic modes. HSE06's were 0.06 eV off for each Cl (a root mean square; 25% of these small enthalpies), within our bar of 0.2 eV, r²SCAN's 28%, DD-PBE0's 24% and HISS's 9%. HSE06's changes between metals were off by 12% of the measured changes, within our bar of 50%. None has dispersion, which would lower these open crystals, so errors may cancel there. HSE06's gap of amorphous InGaZnO₄ is 21% under measured ones, and DD-PBE0's and HISS's are 8 to 9% over.", "cell": {"atoms": "In60 Ga6 Zn6 O105", "side_Å": 13.35, "film's_density_g/cm³": 6.57}, "site": "cell 5, site 176, an O that was chosen at random, apart from its cell's others", "cell's_gap_eV": {"r²SCAN": 0.99, "HSE06": 2.01, "DD-PBE0": 2.7, "HISS": 2.91, "HSE06, relaxed": 2.12}, "calculated_static_permittivity_in_the_correction": 14.6, "charges": [{"charge": "−1", "starting_structures": "54", "it_is": "a chloride ion", "its_anions": [{"atom": "Cl", "its_metals_(and_how_many_O_each_has)": "In at 2.48 Å (5 O), In at 2.51 Å (5 O)", "Bader_charge_e": -0.66}], "from_the_chosen_site_Å": 3.22, "film's_change": {"furthest_move": "O by 2.84 Å", "move_over_0.5_Å": "3 O, 1 Ga, 1 Zn and 2 In", "bonds_broken": "2 In–O, 1 Ga–O and 1 Zn–O", "bonds_made": "5 In–O, 1 Ga–O and 1 Zn–O"}, "atoms_within_3.5_Å_xyz": "Cl 0.00 0.00 0.00; In -1.39 -1.96 -0.62; In -0.56 2.40 -0.43; O 1.56 2.44 0.24; O 1.54 -0.49 2.59; Ga 0.42 -1.98 2.31; In 2.30 1.29 -1.61; O 0.36 -2.63 -1.64; O -0.20 -3.03 0.98; O -2.79 -1.49 1.04; O 0.64 2.33 -2.30; O 3.33 0.40 0.14; In 2.53 1.32 1.87; O -1.96 1.83 -2.15", "its_own_atoms'_wavenumbers_cm⁻¹": [306, 186, 94], "formation_energy_eV": {"r²SCAN": -1.01, "HSE06": -0.88, "DD-PBE0": -1.21, "HISS": -1.59, "HSE06, relaxed": -0.92}, "of_which_the_images'_correction_in_r²SCAN_eV": 0.03, "to_add_for_a_free_energy_eV": {"against": "1 bar of Cl₂"}}], "repeats": [{"method": "r²SCAN in VASP 6.6.1, with its usual PAW potentials (In_d, Ga_d, Zn, O and Cl), at 600 eV and at the same k-point and structures. Where a filled level lies within 0.5 eV of the conduction edge, the lower of a singlet and a triplet is taken. A charged cell's PBEsol start warns of BRMIX, as it begins from neutral atoms. The gases, the alignment, the gap and the edge are VASP's own, the last two from a run at Γ alone.", "cell's_gap_eV": 0.97, "formation_energy_by_charge_eV": {"−1": -0.94}}], "notes": ["At charge −1, the film doesn't go back once the defect is undone, but in r²SCAN stays 0.44 eV over where it began."], "note_on_the_runs": "A run of rough relaxations has up to four, with the time of all and the steps of the longest.", "run_times": ["rough r²SCAN relaxations of a search, in our DFT code, 16 runs (177 to 178 atoms): 82 to 1,291 s each on 4 vCPUs (AMD EPYC, Intel Xeon).", "relaxations with a learned potential, and not DFT (178 atoms): 8 s on one shared H100.", "r²SCAN relaxation and single point, in our DFT code, 2 runs (177 to 178 atoms): 307 to 323 s each on 8 vCPUs (AMD EPYC 9755).", "single points in HSE06, DD-PBE0, HISS, with the search for lower states, in our DFT code (178 atoms): 44 s on one H100.", "HSE06 relaxation and single point, in our DFT code (178 atoms): 26 s on one H100.", "r²SCAN force constants by finite differences, in our DFT code, 2 runs (177 to 178 atoms): 199 to 441 s each on 8 vCPUs (AMD EPYC, AMD EPYC 9755).", "the molecule Cl₂ in each method, with its modes, in our DFT code (2 atoms): 186 s on 8 vCPUs (Intel Xeon).", "rough r²SCAN relaxations of a search, in our DFT code (177 atoms): 34 s on 8 vCPUs (AMD EPYC).", "r²SCAN relaxation and single point, in our DFT code (177 atoms): 12 s on one H200.", "single points in HSE06, DD-PBE0, HISS, with the search for lower states, in our DFT code (177 atoms): 42 s on one H200.", "HSE06 relaxation and single point, in our DFT code (177 atoms): 22 s on one H200.", "single points in r²SCAN, HSE06, DD-PBE0, HISS, with the search for lower states, in our DFT code (177 atoms): 136 s on one H200.", "single points in HSE06, with the search for lower states, in our DFT code (177 atoms): 42 s on one H200."]}